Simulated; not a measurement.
{"formula": "Ba2Se3S", "space_group": "P1", "property": "Raman spectrum", "method": {"name": "harmonic modes at Γ, from force constants by displacements in r²SCAN+rVV10, and Born charges and Raman tensors by perturbation theory in r²SCAN, with Placzek's formula for a powder's areas at 532 nm and 300 K, off resonance", "program": "The DFT code, with our own scripts for the modes, their symmetries and their areas", "known_error": "In our tests on 40 insulators, half of 110 measured Raman lines were met within 1.4%, and nine in ten within 7%; the line of largest area was the one that is measured strongest in 8 of 10 crystals (whose spectra we took from memory), and no efficiency was set against a measured one."}, "notes": ["Strongest means of largest area. Widths aren't calculated, and a narrow line may stand taller.", "Only a few kinds of bond are examined in naming a mode's motion, so it may also stretch others.", "Polar modes are given at their transverse frequencies, with only the Raman area that is scattered within about 15 cm⁻¹ of those. Their longitudinal and oblique waves scatter at other frequencies, and are left out of the lines, the total and the shares.", "Stability away from Γ wasn't calculated.", "The remaining notes are on the crystal's structure and ground state.", "The gap in r²SCAN+rVV10 is typically 20 to 30% too narrow, by our tests."], "caution": "Some of these results are doubtful; see the notes after them.", "values": {"lines_allowed_by_symmetry": 15, "strongest_line_cm-1": 234, "strongest_line_percent_of_area": 87, "strongest_line_efficiency_1e-9_per_cm_per_sr": 110000, "total_efficiency_1e-9_per_cm_per_sr": 130000, "lines": [{"frequency_cm-1": 55, "symmetry": "A", "area_percent_of_strongest": "<1", "kinetic_energy_and_motion": "Se 67%, Ba 27%"}, {"frequency_cm-1": 64, "symmetry": "A", "area_percent_of_strongest": 1, "kinetic_energy_and_motion": "Ba 65%, Se 32%"}, {"frequency_cm-1": 72, "symmetry": "A", "area_percent_of_strongest": "<1", "kinetic_energy_and_motion": "Ba 47%, Se 47%"}, {"frequency_cm-1": 86, "symmetry": "A", "area_percent_of_strongest": "<1", "kinetic_energy_and_motion": "Ba 58%, Se 33%"}, {"frequency_cm-1": 108, "symmetry": "A", "area_percent_of_strongest": 1, "kinetic_energy_and_motion": "Se 88%; turns Se₂ groups"}, {"frequency_cm-1": 110, "symmetry": "A", "area_percent_of_strongest": "<1", "kinetic_energy_and_motion": "Se 89%"}, {"frequency_cm-1": 114, "symmetry": "A", "area_percent_of_strongest": "<1", "kinetic_energy_and_motion": "Se 61%, Ba 38%"}, {"frequency_cm-1": 122, "symmetry": "A", "area_percent_of_strongest": "<1", "kinetic_energy_and_motion": "Se 57%, Ba 43%"}, {"frequency_cm-1": 127, "symmetry": "A", "area_percent_of_strongest": 2, "kinetic_energy_and_motion": "Se 83%, Ba 15%; turns Se₂ groups"}, {"frequency_cm-1": 129, "symmetry": "A", "area_percent_of_strongest": "<1", "kinetic_energy_and_motion": "Ba 82%, Se 16%"}, {"frequency_cm-1": 133, "symmetry": "A", "area_percent_of_strongest": "<1", "kinetic_energy_and_motion": "Se 61%, Ba 37%"}, {"frequency_cm-1": 148, "symmetry": "A", "area_percent_of_strongest": "<1", "kinetic_energy_and_motion": "S 87%; turns SeS groups"}, {"frequency_cm-1": 155, "symmetry": "A", "area_percent_of_strongest": "<1", "kinetic_energy_and_motion": "S 91%; turns SeS groups"}, {"frequency_cm-1": 234, "symmetry": "A", "area_percent_of_strongest": 100, "kinetic_energy_and_motion": "Se 99%; stretches Se–Se"}, {"frequency_cm-1": 356, "symmetry": "A", "area_percent_of_strongest": 7, "kinetic_energy_and_motion": "S 72%, Se 28%; stretches Se–S"}], "optical_modes_by_where_symmetry_allows_them": {"Raman and infrared": "15A"}, "mean_electronic_permittivity": 6.08}, "structure": {"cell": {"a": 4.877, "b": 5.402, "c": 8.501, "alpha": 85.95, "beta": 73.9, "gamma": 63.67}, "sites": [["Ba", "1a", 0, 0, 0], ["Ba", "1a", 0.2397, 0.4988, 0.4918], ["Se", "1a", 0.6194, 0.0321, 0.7171], ["Se", "1a", 0.6194, 0.4638, 0.7746], ["Se", "1a", 0.839, 0.5493, 0.2227], ["S", "1a", 0.3908, 0.9561, 0.2679]], "relaxed_in": "r²SCAN+rVV10", "starting_structure": "a calculated one from the Open Quantum Materials Database"}, "ground_state": {"method": "r²SCAN+rVV10", "program": "dft", "energy_above_hull_meV_per_atom": 24, "magnetic_order": "none"}, "notes_on_the_results": {"notes": ["In the vibration at 234 cm⁻¹, with the largest move of an atom taken as 0.1 Å, the first-order changes of length include +0.20 Å for Se–Se (2.42 Å long) and −0.06 to +0.04 Å for Ba–Se (3.22 to 3.37 Å long, and changing most at 3.32).", "For the three strongest lines, the sites with at least 15% of the kinetic energy are: Se2 (50%) and Se1 (50%) in the A line at 234 cm⁻¹; S (72%) and Se3 (28%) in the A line at 356 cm⁻¹; Se2 (40%) and Se1 (39%) in the A line at 127 cm⁻¹. An element's sites are numbered in the structure's order.", "With a least direct gap of only 1.31 eV in r²SCAN+rVV10, the Raman strengths are rough, and in our test a gap of 1.2 eV gave ZnO the wrong strongest line. They grow fast as a gap narrows, so any error in the gap shows in them, and a laser of 2.33 eV that is near the real gap, or above it, gives other strengths, by resonance."]}, "run_times": {"this_property": ["r²SCAN+rVV10 finite-difference Γ-point phonons with their ground state (6 atoms, 140 k-points): 1.7 min on 16 vCPUs (AMD EPYC).", "r²SCAN DFPT permittivity and Born charges with their ground state (6 atoms, 140 k-points, 432-point k-mesh for the density and further k-points of its own for the field's response): 2.1 min on 16 vCPUs (AMD EPYC).", "r²SCAN DFPT Raman tensors and χ⁽²⁾ with their ground state (6 atoms, 75 k-points, 1,344-point k-mesh for the field's response in a reduced basis, 2,880-point k-mesh for the sum of the electric susceptibility): 1.9 h on 16 vCPUs (Intel Xeon).", "Together these used 31 vCPU-hours."]}}